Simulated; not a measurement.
{"formula": "Ba2YCu3O7", "space_group": "Pmmm", "property": "sound speeds, the Debye temperature, and rough estimates of the thermal conductivity", "method": {"name": "Christoffel's equation for sound, starting from the crystal as relaxed in vdW-DF3-opt2", "program": "VASP 6.6.1", "run_in": "vdW-DF3-opt2", "by_quantity": ["Debye temperature, longitudinal speed of sound, transverse speed of sound: vdW-DF3-opt2, from the elastic constants"], "in_general": "The elastic constants, from strained cells in the ground state's own method, give the speeds and the Debye temperature. Cahill's model gives the conductivity of a glass, and Slack's formula a rough one for the crystal, with no scattering calculated and the anharmonicity guessed from Poisson's ratio. In our test on 51 measured crystals, with r²SCAN's elastic constants, Slack's was typically off by a factor of 2.6, either way. The ground state's own program gives the stresses. Our own scripts fit the elastic constants to them, and apply the published formulas."}, "values": {"longitudinal_sound_speed_of_a_polycrystal_in_km/s": 5.66, "shear_sound_speed_of_a_polycrystal_in_km/s": 3.07, "Debye_mean_of_the_sound_speeds_in_km/s": 3.4, "highest_sound_speed_in_any_direction_in_km/s": 6.47, "lowest_sound_speed_in_any_direction_in_km/s": 2.66, "acoustic_impedance_of_a_polycrystal_in_MRayl": 36.5, "Debye_temperature_from_the_elastic_constants_in_K": 428, "least_lattice_thermal_conductivity_at_300_K_by_Cahill's_model_in_W/(m_K)": 1.02, "lattice_thermal_conductivity_at_300_K_by_Slack's_formula_in_W/(m_K)": null}, "structure": {"cell": {"a": 3.806, "b": 3.895, "c": 11.593}, "sites": [["Ba", "2q", 0, 0, 0.3187], ["Y", "1a", 0, 0, 0], ["Cu", "1h", 0.5, 0.5, 0.5], ["Cu", "2t", 0.5, 0.5, 0.1478], ["O", "1d", 0.5, 0, 0.5], ["O", "2r", 0, 0.5, 0.1213], ["O", "2s", 0.5, 0, 0.1229], ["O", "2t", 0.5, 0.5, 0.3385]], "relaxed_in": "vdW-DF3-opt2", "starting_structure": "a measured one from the Crystallography Open Database"}, "notes_on_the_results": {"notes": ["Sound, from the elastic constants by VASP's vdW-DF3-opt2: in a polycrystal 5.66 km/s lengthwise and 3.07 in shear, from a bulk modulus of 125 GPa, a shear modulus of 60.7 GPa and a density of 6.44 g/cm³. Its acoustic impedance is 36.5 MRayl.", "The three waves' speeds in km/s are 5.96, 3.70 and 2.66 along a; 6.17, 3.70 and 2.90 along b; 5.10, 2.90 and 2.66 along c. Over all directions they range from 2.66 to 6.47.", "Debye temperature: 428 K, from a mean speed of 3.40 km/s, which is over the single crystal's directions and weights the slowest waves most.", "Cahill's model gives 1.02 W/(m K) at 300 K for the conductivity that its lattice would have as a glass, which is roughly the least that it could have.", "In vdW-DF3-opt2 it is a metal, whose electrons carry and scatter heat, so Slack's estimate is left out."]}, "run_times": {"this_calculation": ["The learned potential PET-OMat, finite-difference Hessian to precondition DFT's relaxation, 6 runs (13 atoms): 12 to 13 s each on 4 vCPUs (AMD EPYC), summing to 75 s.", "VASP, vdW-DF3-opt2 relaxation in a fixed cell for the elastic constants, 6 runs (13 atoms, 1,125 k-points, 3 steps): 29 to 46 min each on 16 vCPUs, summing to 3.7 h.", "Together these used 59 vCPU-hours."]}}